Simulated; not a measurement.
{"formula": "RuRh2Au", "space_group": "P4/mmm", "property": "Mössbauer parameters", "of": {"nucleus": "99Ru"}, "method": {"name": "r²SCAN", "program": "dft", "known_error": "In our tests its isomer shifts missed 11 measured ones by 0.06 mm/s on average, of a range of 1.9."}, "notes": ["The parameters are for atoms at rest. Velocities are for the γ ray of 89.4 keV. The coupling is eQVzz, for the excited level's tabulated quadrupole moment Q of +231 mb (Stone, IAEA, INDC(NDS)-0833, 2021).", "The isomer shift is against Ru metal, from the density at the nucleus by a straight line that is fitted to the measured shifts of 11 sites. Four of those are complex ions, which we calculated in salts of our own choice. We haven't compared this nucleus's calculated couplings with measured ones.", "Spin–orbit coupling is left out, which can move the gradients at and beside Au. In our tests it moved some heavy elements' by next to nothing, and Bi's in Bi₂Se₃ by over half."], "structure": {"cell": {"a": 2.732, "c": 7.825}, "sites": [["Ru", "1a", 0, 0, 0], ["Rh", "2h", 0.5, 0.5, 0.2294], ["Au", "1b", 0, 0, 0.5]], "relaxed_in": "r²SCAN", "starting_structure": "a calculated one from the Alexandria database"}, "values": {"sites": {"Ru": {"isomer_shift_mm_per_s": 0.0, "quadrupole_coupling_mm_per_s": -0.18, "Vzz_1e21_V_per_m2": -2.33, "asymmetry": 0, "Vzz_axis": "along c"}}}, "ground_state": {"method": "r²SCAN", "program": "dft", "energy_above_hull_meV_per_atom": 78, "magnetic_order": "none"}, "notes_on_the_results": {"notes": ["By Löwdin's projections, Ru's d orbitals hold 7.12 electrons, and dxy + dx²−y² − (dxz + dyz)/2 − dz² is −0.03, with z along the axis of Vzz. These counts move charge from anions to cations, so they compare only between sites with like neighbours, and to about 0.03 electron. A positive imbalance makes Vzz more positive, but uneven p orbitals, which aren't counted, often outweigh it."]}, "run_times": {"this_property": ["r²SCAN single point with electric field gradients (4 atoms, 16,820 k-points): 16 s on 16 vCPUs (Intel Xeon).", "r²SCAN single point with electric field gradients (4 atoms, 6,776 k-points): 18 s on 4 vCPUs (AMD EPYC).", "r²SCAN single point (4 atoms, 3,468 k-points): 12 s on 4 vCPUs (AMD EPYC).", "Together these used 6.3 vCPU-minutes."]}}